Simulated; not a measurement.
{"what": "the Pt 4f XPS line, atom by atom", "series": ["the Pt 4f line in this stack, by the atom's bonds and depth, with typical atoms of the commonest and the most unlike bondings", "the Pt 4f line of Pt in each bonding at an interface, from that of the Pt electrode there, by the stack"], "stack": "amorphous HfO₂ between Pt(111) electrodes", "model": "The clean cell has 213 atoms and an area of 101 Å², with sides of 10.0 and 10.0 Å. It repeats the electrode and the oxide with no vacuum, so it's a shorted capacitor with two interfaces, whose outer planes of metal are 19.1 Å apart. The electrode is 5 atomic planes of fcc Pt(111). It has r²SCAN's lattice. The oxide has its exact formula, with no further oxygen for the electrode. So thin a glass lies partly in layers along the electrodes. The learned potential PET-MAD melted the oxide and cooled it over 19 ps to its bulk's density, with springs that kept the electrode whole and the layers from mixing. r²SCAN took the lowest of 3 such stacks, tried 28 local disturbances on it (none of the last round lowered it by over 0.06 eV), and relaxed its atoms and period. It is one model, and a real interface has many structures. A barrier comes from a straight line through the oxide's inner potentials, extended towards the metal, though in a glass they can bend. ", "method": "XPS binding energies by ΔSCF in VASP 6.6.1, with plane waves to 420 eV and PAW potentials, in the meta-GGA r²SCAN, the meta-GGA LAK and the GGA PBEsol, each self-consistent. A binding energy is the total energy with one core electron taken from one atom, less the ground state's, with the atoms held. The valence electrons relax about the hole. The hole is spherical and has no spin, and the other core electrons are frozen, so there are no multiplets, spin–orbit splittings, satellites or widths. The structures were relaxed beforehand in our DFT code's r²SCAN. The runs have the one k-point (¼, ¼, 0), 0.2 eV of Gaussian smearing and no spin. The electron goes to the Fermi level, so the cell stays neutral. The hole's periodic images are removed by this study's own model of a Gaussian charge between grounded plates, with the oxide's calculated optical permittivity. The metal's electrons screen the hole, partly on its own atom, whose gain is counted in the bands within about 1 eV of the Fermi level. Holes are made only in the metal and within about 5.5 Å of it, since in so small a cell a further one and its images can pull the oxide's conduction band down to the Fermi level. The PAW files are Hf_sv_GW, O and Pt_sv_GW. Where mixing didn't settle, a run went on by direct minimisation, and any error from FEXCP is that first try's.", "known_errors": "Against measurements, this study's HSE06 values (r²SCAN's at metals) were off on average by 0.32 eV (28.4%) in 55 shifts of atoms at interfaces or defects (with the right sign in 50 of the 51 of 0.3 eV or more), 0.33 eV (12.1%) in 16 shifts between layers (with the right sign in 16 of the 16 of 0.3 eV or more) and 0.42 eV (42% of a typical shift of 1 eV) in 38 lines counted from another element's or from a metal's Fermi level. Our marks are 25% with nine right signs in ten for each of the first two groups, and 0.5 eV for the third. By those, the first misses. Without GeO₂'s values, whose miss led us to change Ge's PAW file, the first group was 0.29 eV (26.6%) off, and the first misses. 49 more measured values have no calculated one. A measured peak's assignment to a bonding is itself often inferred, and some were measured on another shell, as Ga's and Ge's 3d. As a test of the frozen core, HSE06's shifts between gas molecules were set against all-electron ΔSCF in PySCF: Pt 4f was, in one shift, 0.19 eV (4%) too large. The oxide's binding energies include this model's interface dipole, and are probably too high: against 18 measurements, such stacks' barriers for electrons in our DFT code's HSE06 were 0.8 eV off on average (25%) with oxidised interfaces and 1.3 eV (42%) with stoichiometric ones, mostly too low. In r²SCAN, in two stacks on Ru, a 4 × 4 mesh of k-points lowered the metal's line by 0.12 to 0.13 eV, which can be most of a metal atom's shift, and six of the oxide's by up to 0.06 eV (6% of a shift of 1 eV). In four stacks, twice the area moved eight of the oxide's lines by −0.07 to +0.12 eV. It raised most those whose hole draws part of an electron into the oxide, as happens where the barrier is low. ", "conventions": "A shift is positive where the binding energy is higher, and counts from a layer's mean line in the clean stack: Pt 4f from that of the electrode. A mean line is that of the layer's regular inner atoms, with their mean initial state and the mean screening of up to three of them. In the oxide they are those 3 to 5.5 Å from the metal, which screens them more than it would a thick film, and so unevenly that this zero is uncertain by a few tenths of an eV. A shift's initial-state part is that of the core's Kohn–Sham level in the ground state, and its final-state part is the rest, which comes from how the hole is screened. Each binding energy is calculated as a difference from the same line in a gas. A shift uses no measured value. Bader charges are our DFT code's, in r²SCAN, without the hole. Atoms keep their numbers in the clean stack. A depth counts from the plane that divides two layers, which an interface's own atoms can lie on either side of.", "mean_lines": [{"line": "Pt 4f", "layer": "electrode", "inner_atoms": 15, "of_which_a_hole_counts_in_the_mean": 1, "shift_eV": "the zero", "standard_deviation_of_their_initial_state_shifts_in_PBEsol_eV": 0.03}], "atoms_with_a_hole": [{"atom": "Pt43", "place": "4.6 Å into the electrode from the electrode's outer plane at interface 1", "bonds_angstrom": {"Pt30": 2.738, "Pt40": 2.743, "Pt39": 2.752, "Pt32": 2.771, "Pt57": 2.788, "Pt31": 2.79, "Pt46": 2.791, "Pt29": 2.797, "Pt58": 2.806, "Pt26": 2.822, "Pt44": 2.824, "Pt42": 2.828}, "bader_charge": 0.02, "Pt 4f shift, eV": {"r²SCAN": 0.01, "LAK": 0.01, "PBEsol": 0.0}, "parts_of_PBEsol's_shift_eV": {"initial_state": 0.0, "final_state": 0.0}}, {"atom": "Pt67", "place": "in the electrode's outer plane at interface 1", "bonds_angstrom": {"Pt70": 2.718, "Pt63": 2.729, "Pt66": 2.734, "Pt68": 2.737, "Pt64": 2.746, "Pt71": 2.75, "Pt53": 2.799, "Pt54": 2.824, "Pt50": 2.852}, "bader_charge": -0.04, "Pt 4f shift, eV": {"r²SCAN": -0.2, "LAK": -0.17, "PBEsol": -0.23}, "parts_of_PBEsol's_shift_eV": {"initial_state": -0.32, "final_state": 0.09}}, {"atom": "Pt10", "place": "in the electrode's outer plane at interface 2", "bonds_angstrom": {"O109": 2.104, "Pt14": 2.702, "Pt27": 2.704, "Pt11": 2.707, "Pt9": 2.781, "Pt7": 2.784, "Pt13": 2.803, "Pt24": 2.884, "Pt23": 2.983}, "bader_charge": 0.2, "Pt 4f shift, eV": {"r²SCAN": 0.19, "LAK": 0.25, "PBEsol": 0.12}, "parts_of_PBEsol's_shift_eV": {"initial_state": 0.0, "final_state": 0.12}}, {"atom": "Pt15", "place": "in the electrode's outer plane at interface 2", "bonds_angstrom": {"Pt11": 2.687, "Pt4": 2.743, "Pt12": 2.754, "Pt1": 2.761, "Pt14": 2.774, "Pt3": 2.848, "Pt28": 2.872, "Pt17": 2.896, "Pt29": 2.915, "Hf182": 2.983, "Hf210": 3.455}, "bader_charge": -0.28, "Pt 4f shift, eV": {"r²SCAN": -0.11, "LAK": -0.06, "PBEsol": -0.16}, "parts_of_PBEsol's_shift_eV": {"initial_state": -0.4, "final_state": 0.24}}, {"atom": "Pt2", "place": "in the electrode's outer plane at interface 2", "bonds_angstrom": {"Pt14": 2.673, "Pt5": 2.68, "Pt13": 2.689, "Pt1": 2.73, "Pt6": 2.734, "Pt30": 2.817, "Pt3": 2.842, "Pt19": 2.861, "Pt16": 2.919, "Hf178": 3.435}, "bader_charge": -0.13, "Pt 4f shift, eV": {"r²SCAN": -0.15, "LAK": -0.11, "PBEsol": -0.19}, "parts_of_PBEsol's_shift_eV": {"initial_state": -0.34, "final_state": 0.15}}, {"atom": "Pt7", "place": "in the electrode's outer plane at interface 2", "bonds_angstrom": {"O147": 2.028, "Pt24": 2.697, "Pt3": 2.758, "Pt6": 2.771, "Pt20": 2.783, "Pt10": 2.784, "Pt21": 2.803, "Pt4": 2.88, "Pt11": 2.909, "Pt8": 3.005}, "bader_charge": 0.14, "Pt 4f shift, eV": {"r²SCAN": 0.4, "LAK": 0.45, "PBEsol": 0.32}, "parts_of_PBEsol's_shift_eV": {"initial_state": 0.18, "final_state": 0.14}}], "agreement_of_the_functionals_on_those_shifts": {"margin": 0.1, "all methods": {"on_each_atom's_sign": {"agree": 4, "disagree": 0, "too_close_to_tell": 2}, "on_each_pair's_order": {"agree": 11, "disagree": 0, "too_close_to_tell": 4}}, "LAK against r²SCAN": {"on_each_atom's_sign": {"agree": 4, "disagree": 0, "too_close_to_tell": 2}, "on_each_pair's_order": {"agree": 11, "disagree": 0, "too_close_to_tell": 4}, "mean_difference": 0.0383, "mean_absolute_difference_as_percent_of_the_mean_size": 21.7, "mean_absolute_difference_in_changes_between_atoms_as_percent_of_their_mean_size": 8.9}, "PBEsol against r²SCAN": {"on_each_atom's_sign": {"agree": 5, "disagree": 0, "too_close_to_tell": 1}, "on_each_pair's_order": {"agree": 12, "disagree": 0, "too_close_to_tell": 3}, "mean_difference": -0.0467, "mean_absolute_difference_as_percent_of_the_mean_size": 26.4, "mean_absolute_difference_in_changes_between_atoms_as_percent_of_their_mean_size": 11.6}}, "PBEsol's initial-state shifts of all the Pt atoms, with no hole": [{"layer": "electrode", "bonded_to": "nine Pt and two Hf", "atoms": 2, "mean_eV": -0.39, "range_eV": [-0.4, -0.38]}, {"layer": "electrode", "bonded_to": "nine Pt and one Hf", "atoms": 11, "mean_eV": -0.33, "range_eV": [-0.5, -0.19]}, {"layer": "electrode", "bonded_to": "eight Pt and one O", "atoms": 1, "mean_eV": 0.0}, {"layer": "electrode", "bonded_to": "nine Pt and one O", "atoms": 11, "mean_eV": 0.06, "range_eV": [-0.08, 0.19]}, {"layer": "electrode", "bonded_to": "eight Pt", "atoms": 1, "mean_eV": -0.36}, {"layer": "electrode", "bonded_to": "nine Pt", "atoms": 4, "mean_eV": -0.32, "range_eV": [-0.36, -0.29]}, {"layer": "electrode", "bonded_to": "twelve Pt", "atoms": 45, "mean_eV": -0.04, "range_eV": [-0.18, 0.06]}], "median minutes for one hole on 32 CPUs, with each functional starting from the last one's orbitals": {"PBEsol": 18.0, "r²SCAN": 16.3, "LAK": 24.2}, "run_times": ["single points of the ground state in VASP, in PBEsol, then r²SCAN, then LAK (213 atoms): 6,409 s on 32 vCPUs (AMD EPYC).", "single points with a core hole in VASP, in PBEsol, then r²SCAN, then LAK, 6 runs (213 atoms): 2,426 to 6,240 s each on 32 vCPUs (AMD EPYC, Intel Xeon)."]}